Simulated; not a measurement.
{"property": "capture of carriers at a defect's level", "host": "monoclinic HfO₂", "formula": "HfO2", "space_group": "P2_1/c", "defect": "La on a site of Hf next to Zr on a site of Hf", "symbol": "La_Hf–Zr_Hf", "level": "(+2/+1)", "series": ["Capture at the levels of La_Hf–Zr_Hf in monoclinic HfO₂", "Capture at the (+2/+1) level of La_Hf in monoclinic HfO₂, alone and with a neighbouring defect", "Capture at the (+2/+1) level of Zr_Hf in monoclinic HfO₂, alone and with a neighbouring defect"], "method": "Every value is calculated by DFT, and not measured, in our plane-wave PAW DFT code. Each is under its method's name: the screened hybrid HSE06; DD-r²SCAN, which is r²SCAN with a share of 1/ε∞ = 0.22 of unscreened exact exchange; the middle-range hybrid HISS; or plain r²SCAN, whose gap is too narrow. The cell has 144 sites, on r²SCAN's lattice, with one mean-value k-point and smooth cutoffs centred on 510 eV (HSE06 and HISS) and 540 eV (DD-r²SCAN and r²SCAN). Each charge's start came from a search of many sites, shapes and spins in r²SCAN and HSE06, on an earlier build. HSE06 relaxed those starts. To find two states that a downhill path joins, one charge's structure is then given the other charge and relaxed. Each method relaxed both states at those spins, and followed each along the line through the minima, with closed shells kept unpolarised. Lower electronic states were searched for at both minima's structures, and not at the other points. The points take a looser SCF tolerance than the default, which moved a test's energy by under 0.2 meV. Where the carrier leaves its orbital on the defect, the difference of the two curves is extended as a straight line. Levels have Kumagai and Oba's correction (Phys. Rev. B 89, 195205), and count from that method's own band edges. The ions beyond the cell are added, as a second vibration that a point charge displaces, to the relaxation energies, Huang–Rhys factors, light, barriers and cross-sections. Cross-sections follow Alkauskas, Yan and Van de Walle (Phys. Rev. B 90, 075202), on each method's anharmonic curves. All take HSE06's electron–phonon coupling with the bands within 26 meV of the edge, uncorrected for the cell's charge, and a point charge's Sommerfeld factor at HSE06's harmonic mean mass. That analysis is by our own code. There is no spin–orbit coupling, dispersion term, vibrational entropy or narrowing of the gap by vibrations.", "lab_check": {"result": "This kind missed most of the marks that were set before it was compared with measurements. Only its levels passed. The figures are HSE06's, mostly for Si, Ge and GaN, and no gate oxide or silicon nitride was checked.", "levels": "Passed in HSE06 and DD-r²SCAN, and missed in the other two. 55 of 57 were found, and missed by 0.13 eV on average (10% of the gap), and by up to 0.67. DD-r²SCAN's missed by 0.13, HISS's by 0.18 and r²SCAN's by 0.28. Differences within a host missed by 0.14 eV, which is 90% of their mean size, though those over 0.2 eV had the right sign in 93% of pairs. The only three in oxides (Ga₂O₃ and ZnO) were all about 0.4 eV too shallow (34 to 71% of their depth). HSE06's gaps of GaN and AlN are 8% too narrow, and the other hybrids' 5 to 16% too wide. Oxides' gaps may be further off.", "relaxation_energies": "Missed. 20 were too large by 0.17 eV on average (53% of the measured mean), as an offset and not a factor, and the other hybrids' were larger still. In GaN about 0.07 eV of that comes from how the measured ones are defined. Changes within a host were good to 28%, and those over 0.1 eV had the right sign in 96% of pairs. Ten phonon energies were 37% too low, largely as they leave out the ions beyond the cell.", "light": "Missed. All 16 energies were too low, by 0.45 eV on average (17%; DD-r²SCAN's missed by 12% and HISS's by 11%) and by up to 1.3 in ZnO, though changes over 0.2 eV within a host all had the right sign. Ten widths in GaN were within 11% on average, but their order was unreliable.", "cross_sections": "Missed badly. 30 of 44 got a value. The 16 that release under three times their relaxation energy were off by a median factor of 10, and by up to 10⁵. The other 14 were off by a median factor of about 6,000, and by up to 10¹⁰ or more, nearly all too low, as were all 7 at attractive centres.", "barriers": "Missed. The cross-sections' own had a value for only 11, which missed by 0.02 eV on average, or as much as their size. Of the 16 classical barriers on the curves, 8 were under 0.1 eV, and the rest were 0.12 to 2.3 eV. So a high barrier or a small cross-section here doesn't show that the real capture is slow."}, "known_error": "A random sample, of 69 levels of 25 defects, was repeated in HSE06 in a cell about twice as large, at one k-point. In gaps over 2 eV the levels moved by 0.3% of the gap on average, the relaxation energies by 1.5% of their mean and the barriers by 5% of theirs. In narrower gaps those were 1.3%, 7% and 27%, the last mostly in a few cases. Cross-sections typically moved under twofold, but at worst by over 10⁵ (in Ge). By the later, fuller set of those repeats, about one in nine distances between the minima, and one in seven Huang–Rhys factors, moved by 10% or more. Searching 26 crossings in all coordinates changed their barriers by about 20% of their mean, and lowered 5 by over 0.1 eV. In a small cell, VASP's HSE06 repeated 172 sums of the two relaxation energies to 0.3% of their mean in the wider gaps, and to 0.5% in the narrower. In one more it ended in another electronic state, and was 55% higher. A barrier that rests on an extended curve is rough. Searching 61 defects again, with three times the random moves, found a lower state at 7 of their 183 stable charges (4%).", "definitions": "Q is the mass-weighted distance along the straight line from the higher charge's minimum (x = 0) to the lower's (x = 1). A charge's relaxation energy is its energy at the other's structure above its own minimum. Its phonon energy is from the cell's curvature along Q about that minimum, and its Huang–Rhys factor counts the phonons in its relaxation. A barrier on the curves is the least classical energy at which the two states meet, with the carrier at its band's edge. Tunnelling or a crossing off the line can make a real activation energy far lower, and a repulsive centre's field adds to it. Marcus's is (released − λ)²/4λ, for the mean relaxation energy λ, where the two are within twofold. A capture is inverted if it releases more than the final charge's relaxation energy. Light's energies are vertical ones, between the level and that band's edge. They're given where they lie in the gap and both charges keep the carrier on the defect, and don't show that it glows. A width is at half height, for a Gaussian. It takes one vibration along the line for all those in the cell, and so is narrower than they would give wherever soft and stiff ones both take part. A cross-section is for direct capture by many phonons alone, into one final structure, and is the coefficient over √(3kT/m), with the density-of-states mass. It leaves out capture through excited or hydrogen-like states, other vibrations, Auger capture and light, so a real one can be far larger. The carrier is taken to be in its band, though many oxides trap holes by themselves. A host's atom between the sites, with an empty site beside it, has sometimes just swung aside by about 1 Å, with its bonds whole. A small v is a vacancy.", "notes_with_values_in_HSE06_unless_they_name_another_method": ["In this host HSE06 traps a hole with no defect, about 0.11 eV from its band's edge. So a defect binds one only by as much as its level is deeper than that.", "Some of these results are doubtful; see the notes after them."], "band_gap_eV": {"HSE06": 5.72, "DD-r²SCAN": 6.58, "HISS": 6.58, "r²SCAN": 4.59}, "level_above_valence_band_eV": {"HSE06": 0.23, "DD-r²SCAN": 0.72, "HISS": 0.76}, "distance_between_the_minima_u½Å": {"HSE06": 3.27, "DD-r²SCAN": 3.51, "HISS": 3.68}, "longest_move_of_an_atom_Å": {"HSE06": 0.14, "DD-r²SCAN": 0.15, "HISS": 0.16}, "part_of_each_relaxation_energy_from_ions_beyond_the_cell_eV": 0.28, "states": [{"charge": 2, "net_spin_μB": 3, "structure_in_HSE06": "One Zr lies on a 7-fold site of Hf, with 7 O at 2.05 to 2.19 Å. One La lies on a 7-fold site of Hf, with 7 O at 2.33 to 2.42 Å. Those two atoms are 4.04 Å apart.", "relaxation_is_a_rough_one_from_an_extended_curve_in": "HSE06, DD-r²SCAN and HISS", "relaxation_energy_eV": {"HSE06": 1.02, "DD-r²SCAN": 1.1, "HISS": 1.34}, "phonon_energy_meV": {"HSE06": 25, "DD-r²SCAN": 26, "HISS": 26}, "Huang_Rhys_factor": {"HSE06": 33.0, "DD-r²SCAN": 35.0, "HISS": 44.0}}, {"charge": 1, "net_spin_μB": 2, "structure_in_HSE06": "One Zr lies on a 7-fold site of Hf, with 7 O at 2.05 to 2.19 Å. One La lies on a 7-fold site of Hf, with 7 O at 2.30 to 2.42 Å. Those two atoms are 4.01 Å apart.", "relaxation_energy_eV": {"HSE06": 1.26, "DD-r²SCAN": 1.38, "HISS": 1.48}, "phonon_energy_meV": {"HSE06": 29, "DD-r²SCAN": 28, "HISS": 28}, "Huang_Rhys_factor": {"HSE06": 38.0, "DD-r²SCAN": 42.0, "HISS": 46.0}}], "electron_capture": {"reaction": "La_Hf–Zr_Hf(+2) + e⁻ → La_Hf–Zr_Hf(+1)", "centre": "attractive", "energy_released_eV": {"HSE06": 5.49, "DD-r²SCAN": 5.86, "HISS": 5.82}, "barrier_rests_on_an_extended_curve_in": "HSE06, DD-r²SCAN and HISS", "barrier_on_the_curves_eV": {"HSE06": "over 2.5", "DD-r²SCAN": "over 2.5", "HISS": "over 2.5"}, "Marcus's_barrier_eV": {"HSE06": "over 2.5", "DD-r²SCAN": "over 2.5", "HISS": "over 2.5"}, "emitted_light_eV": {"HSE06": 4.23, "DD-r²SCAN": 4.48, "HISS": 4.34}, "its_width_at_0_K_eV": {"HSE06": 0.53, "DD-r²SCAN": 0.54, "HISS": 0.55}, "doubts_on_the_cross_section": "In HSE06 the capture releases over three times its relaxation energy, where one vibration gives far too little, and other routes usually take over. An attractive centre often captures much faster through its hydrogen-like states.", "direct_multiphonon_cross_section_at_300_K_cm²": {"HSE06": "under 1e-24", "DD-r²SCAN": "under 1e-24", "HISS": "under 1e-24"}, "in_HSE06": {"coupling_eV_per_u½Å": 0.014, "coupling_taken_at": "La_Hf–Zr_Hf(+2)", "Sommerfeld_factor_at_300_K": 21.0}}, "hole_capture": {"reaction": "La_Hf–Zr_Hf(+1) + h⁺ → La_Hf–Zr_Hf(+2)", "centre": "repulsive", "energy_released_eV": {"HSE06": 0.23, "DD-r²SCAN": 0.72, "HISS": 0.76}, "barrier_rests_on_an_extended_curve_in": "HSE06, DD-r²SCAN and HISS", "barrier_on_the_curves_eV": {"HSE06": 0.17, "DD-r²SCAN": 0.04, "HISS": 0.07}, "Marcus's_barrier_eV": {"HSE06": 0.18, "DD-r²SCAN": 0.05, "HISS": 0.08}, "absorbed_light_that_frees_the_carrier_eV": {"HSE06": 1.49, "DD-r²SCAN": 2.1, "HISS": 2.24}, "direct_multiphonon_cross_section_at_300_K_cm²": {"HSE06": 3.6e-19, "DD-r²SCAN": 6.1e-17, "HISS": 1.7e-17}, "its_range_among_the_hybrids_in_decades": 2.2, "in_HSE06": {"coupling_eV_per_u½Å": 0.063, "coupling_taken_at": "La_Hf–Zr_Hf(+2)", "Sommerfeld_factor_at_300_K": 0.0014, "coefficient_at_300_K_cm³_per_s": 2.4e-12, "cross_section_cm²": {"150 K": 1.9e-21, "450 K": 4e-18}, "its_activation_energy_near_300_K_eV": 0.17}}, "agreement_between_methods": {"the_level_lies": {"in the gap's lower half": "HSE06, DD-r²SCAN and HISS"}, "the_lower_barrier_on_the_curves_is": {"the hole's": "HSE06, DD-r²SCAN and HISS"}, "the_electron's_capture_is": {"inverted": "HSE06, DD-r²SCAN and HISS"}, "the_hole's_capture_is": {"not inverted": "HSE06, DD-r²SCAN and HISS"}, "range_of_λ_among_the_hybrids_as_percent_of_its_mean": 22}, "atoms_in_HSE06": {"orbital_that_takes_the_carrier": "By Löwdin's projections at x = 0.5 and one k-point, which can make like atoms differ, it has 56% on O14 (mostly p), 6% on O16 (mostly p), 5% on O17 (mostly p) and 5% on O10 (mostly p), and 14% on the half of the atoms that is furthest from the defect.", "bonds_and_near_distances_that_change_most_Å_from_+2_to_+1": ["Hf2–O14 2.201 → 2.065", "Hf2–O15 2.142 → 2.277", "Hf1–O14 2.289 → 2.157", "O14–Hf3 2.133 → 2.016", "Hf3–O19 2.087 → 2.169", "O18–Hf3 2.156 → 2.237"], "columns": "atom | place at x = 0, in Å from the defect's middle | move to x = 1, in Å | moments at x = 0 and 1, in μB | Bader charges likewise", "nearest_atoms": ["Zr1 | 1.47 1.37 -0.19 | -0.01 -0.01 -0.01 | -0.01 -0.01 | 2.72 2.71", "La1 | -1.47 -1.37 0.19 | 0.00 0.02 0.01 | 0.07 0.07 | 2.21 2.20", "O1 | -0.47 0.70 -0.29 | -0.01 0.01 0.00 | 0.49 0.47 | -1.03 -1.04", "O2 | 0.09 2.80 0.48 | 0.01 0.00 -0.02 | 0.40 0.41 | -1.11 -1.10", "O3 | 2.94 2.50 -1.18 | -0.01 0.00 -0.01 | 0.00 0.00 | -1.39 -1.40", "O4 | 1.99 -0.09 1.27 | 0.00 -0.01 -0.01 | 0.00 0.00 | -1.39 -1.40", "O5 | 2.38 -0.21 -1.37 | 0.00 -0.01 0.00 | 0.00 0.00 | -1.40 -1.40", "O6 | 2.43 2.43 1.45 | 0.00 -0.01 -0.01 | 0.00 0.00 | -1.40 -1.40", "O7 | 0.65 1.99 -2.12 | -0.01 -0.02 -0.02 | 0.01 0.01 | -1.35 -1.35", "O8 | 0.63 -2.30 0.61 | 0.00 -0.01 0.00 | 0.46 0.46 | -1.07 -1.07", "O9 | -0.78 -0.60 2.30 | 0.00 0.00 0.02 | 0.01 0.01 | -1.34 -1.34", "O10 | -2.47 -2.87 -1.34 | 0.11 0.01 0.05 | 0.05 0.00 | -1.37 -1.39", "O11 | -2.76 -2.91 1.48 | 0.00 0.01 0.00 | 0.01 0.01 | -1.39 -1.39", "O12 | -2.70 -0.12 -1.48 | -0.03 -0.02 0.01 | 0.01 0.01 | -1.39 -1.40", "Hf1 | -3.87 -3.92 -0.12 | 0.00 0.04 -0.07 | 0.00 0.00 | 2.77 2.77", "Hf2 | -3.31 -1.58 -2.86 | -0.08 -0.11 0.06 | 0.00 0.00 | 2.78 2.77", "O13 | -4.99 -2.35 0.50 | 0.00 0.01 0.03 | 0.03 0.00 | -1.34 -1.36", "O14 | -4.72 -3.08 -2.08 | 0.08 -0.08 0.00 | 0.75 0.00 | -0.85 -1.35", "O15 | -2.27 -0.12 -4.03 | 0.00 0.00 0.01 | 0.00 0.00 | -1.40 -1.40", "O16 | -5.07 -5.71 -3.11 | -0.02 -0.07 0.00 | 0.04 0.01 | -1.34 -1.36", "O17 | -5.10 -0.62 -3.04 | 0.00 0.04 -0.03 | 0.04 0.00 | -1.34 -1.36", "O18 | -7.45 -5.33 -3.99 | 0.02 0.02 0.00 | 0.00 0.00 | -1.40 -1.40", "Hf3 | -6.41 -4.34 -2.38 | 0.12 0.07 0.01 | 0.01 0.00 | 2.76 2.77", "O19 | -7.89 -5.42 -1.38 | 0.03 0.02 0.00 | 0.00 0.00 | -1.40 -1.41"]}, "curves_in_HSE06": {"columns": "x | Q in u½Å | the cell's energy in eV above its own minimum, of La_Hf–Zr_Hf(+2) | of La_Hf–Zr_Hf(+1). Brackets mark a point that the curve leaves out, as one charge's electrons are changing their state there or before it, and a dash one that wasn't obtained.", "points": ["-1.73 | -5.64 | 2.601 | –", "-1.28 | -4.17 | 1.403 | –", "-0.85 | -2.76 | 0.607 | –", "-0.43 | -1.42 | 0.157 | (1.272)", "0.00 | 0.00 | 0.000 | 0.978", "0.25 | 0.82 | 0.048 | 0.559", "0.50 | 1.63 | 0.176 | 0.252", "0.75 | 2.45 | (0.335) | 0.064", "1.00 | 3.27 | (0.411) | 0.000", "1.37 | 4.48 | (0.558) | 0.147", "1.75 | 5.71 | (0.997) | 0.610", "2.12 | 6.93 | (1.770) | 1.411", "2.50 | 8.18 | (2.940) | 2.613"]}, "repeats": {"HSE06_in_96_sites_at_one_k_point": {"note": "A relaxation energy is a rough one, from an extended curve.", "level_above_valence_band_eV": 0.17, "distance_u½Å": 3.29, "relaxation_energies_eV": [1.0, 1.17], "barriers_eV": {"electron": "over 2.5"}}, "HSE06_in_288_sites_at_one_k_point": {"note": "A relaxation energy is a rough one, from an extended curve.", "level_above_valence_band_eV": 0.24, "distance_u½Å": 3.37, "relaxation_energies_eV": [1.0, 1.26], "barriers_eV": {"electron": "over 2.5"}, "cross_sections_at_300_K_cm²": {"electron": "under 1e-24", "hole": 4.3e-19}}}, "host_crystal": {"primitive_cell_Å": ["5.1136 0.0000 -0.0068", "0.0000 5.1816 0.0000", "-0.8647 0.0000 5.2237"], "supercell_matrix": [[-1, 2, -1], [1, 2, 1], [2, -1, -1]], "nearest_image_Å": 12.4, "means_over_directions_in_r²SCAN": {"optical_permittivity": 4.55, "static_permittivity": 17.6, "mean_longitudinal_optical_phonon_meV": 83}, "masses_of_one_band_and_valley_in_HSE06": {"electron": {"density_of_states": 1.6, "harmonic_mean": 1.3}, "hole": {"density_of_states": 3.1, "harmonic_mean": 2.7}}}, "notes_on_the_results": {"notes_with_values_in_HSE06_unless_they_name_another_method": ["In r²SCAN a carrier spread over the cell on relaxing, so there are no values.", "With no defect, this host traps two holes in HSE06 as an O–O bond, and this level is little deeper than that, if at all. "]}, "run_times": ["HSE06 relaxation and search for lower electronic states in our DFT code, 3 runs (144 atoms): 44 to 48 s each on one H100.", "HSE06 in our DFT code: both charges' relaxations, the points of both curves, and the searches for lower electronic states, 3 runs (96 to 288 atoms): 271 to 1,107 s each on one H100.", "HSE06 relaxation of the perfect supercell, and band edges in the primitive cell, in our DFT code, 3 runs (96 to 288 atoms): 12 to 42 s each on one H200.", "HSE06 electron–phonon couplings with the band edges in our DFT code, 2 runs (144 to 288 atoms): 125 to 587 s each on one H100.", "DD-r²SCAN in our DFT code: both charges' relaxations, the points of both curves, and the searches for lower electronic states (144 atoms): 463 s on one H100.", "DD-r²SCAN relaxation of the perfect supercell, and band edges in the primitive cell, in our DFT code (144 atoms): 17 s on one H200.", "HISS in our DFT code: both charges' relaxations, the points of both curves, and the searches for lower electronic states (144 atoms): 451 s on one H100.", "HISS relaxation of the perfect supercell, and band edges in the primitive cell, in our DFT code (144 atoms): 49 s on one H200.", "r²SCAN in our DFT code: both charges' relaxations, the points of both curves, and the searches for lower electronic states (144 atoms): 2,297 s on 32 vCPUs (AMD EPYC 9755).", "r²SCAN relaxation of the perfect supercell, and band edges in the primitive cell, in our DFT code (144 atoms): 20 s on 32 vCPUs (AMD EPYC).", "HSE06 search for the two states' crossing in all coordinates, in our DFT code (144 atoms): 1,329 s on one H100."]}